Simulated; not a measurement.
{"subject": "Si with Te on 3.12% of the Si sites (1.5×10²¹ cm⁻³)", "series": ["Dopants on 3.12% of the Si sites of Si (1.5×10²¹ cm⁻³)", "Te in Si"], "host": {"name": "Si", "space_group": "Fd-3m", "conventional_vectors_ang": {"a": [5.444, 0.0, 0.0], "b": [0.0, 5.444, 0.0], "c": [0.0, 0.0, 5.444]}, "about": "Its lattice was relaxed beforehand in our DFT code, with r²SCAN.", "conduction_edge_at": "0.83 of the way from Γ to X", "valence_edge_at": "Γ"}, "cell": {"about": "One neutral dopant in a periodic cell with the undoped lattice, so the dopants form an ordered array, all of them substitutional, with no pairs, clusters or compensating defects. It doesn't show whether so much can be dissolved, or how much of it would be active in a real sample. In particular, one neutral dopant can't form a negative DX centre by taking another's electron.", "formula": "Si31Te", "nearest_dopants_apart_ang": 9.4, "vectors_ang": [[-5.444, 5.444, 5.444], [5.444, -5.444, 5.444], [5.444, 5.444, -5.444]]}, "structure": {"method": "r²SCAN in VASP 6.6.1 (our patched build), on a k-mesh of 3×3×3, through Γ, with our own optimiser. PBEsol first relaxed 6 starts with no symmetry in a cell of 64 atoms: the dopant on its site, with its neighbours moved out or in, with a bond broken in either of two ways, and shaken. r²SCAN then relaxed the lowest few there, each with the symmetry that it nearly had, and the best once more with no symmetry and a bond stretched. The lowest, and up to three others that might be lower at this concentration, were then relaxed in this cell. A form with less symmetry is taken only if it's lower by about 0.03 eV. In r²SCAN, a dopant whose valence differs from the replaced atom's began with a moment, and unless one is given lost it, or was lower without it. A hybrid's own relaxation, which wasn't run, might trap a carrier that this leaves free.", "known_error": "The search can miss a lower form for a dopant with two or more spare electrons. ", "site": "Si site, beside 4 Si", "point_group": "-43m", "keeps_the_site's_symmetry": true, "dopant's_move_ang": 0.0, "bonds_ang": ["Si 2.652", "Si 2.652", "Si 2.652", "Si 2.652"], "the_replaced_atom's_bonds_ang": ["Si 2.357", "Si 2.357", "Si 2.357", "Si 2.357"], "atoms_near_the_dopant_ang": ["Te 0.000 0.000 0.000", "Si -1.531 1.531 1.531", "Si -1.531 -1.531 -1.531", "Si 1.531 -1.531 1.531", "Si 1.531 1.531 -1.531", "Si -0.024 -2.755 2.755", "Si -0.024 2.756 -2.756", "Si -2.755 -0.024 2.755", "Si 2.756 2.756 0.024", "Si 2.756 0.024 2.755", "Si -2.755 2.756 -0.024", "Si 0.024 2.755 2.755", "Si 0.024 -2.755 -2.756", "Si 2.755 -0.024 -2.756", "Si 2.755 -2.755 -0.024", "Si -2.755 0.024 -2.756", "Si -2.755 -2.755 0.024"]}, "lattice_strain": {"method": "r²SCAN in VASP 6.6.1 (our patched build): the doped cell's stress, less the undoped cell's and corrected for the plane waves' cutoff and the forces left on its atoms, over the host's stiffness. This is the strain that would free the cell, to first order, averaged over the dopant's orientations. It includes the free carriers' own effect. The bands below are at the undoped lattice, and the gap's further change is the undoped host's under this strain, in r²SCAN.", "known_error": "Against measured lattices, for 17 dopants in Si, Ge, diamond, GaAs, GaSb and two oxides, the median error in the strain over the dopants' density was 0.25 Å³, or 9%, with every sign right, which passed our check. In those oxides, Nb's in SrTiO₃ was 1% too large, and Sn's in In₂O₃ 37% too small. It has no layered host.", "mean_linear_strain_percent": 0.521, "linear_strain_over_the_dopants'_density_ang3": 3.36, "gap's_further_change_eV": 0.027}, "bands": {"method": "Each method is a self-consistent run in VASP 6.6.1 (our patched build) on the structure above, with a Gaussian smearing of 0.08 eV and no spin–orbit coupling. Our own script unfolds its orbitals by projecting them on the host's Bloch states. A doped cell's band edge is where most of the weight of the host's edge state has gone, so the dopant's own states may lie in the gap beyond it. Where the dopant splits degenerate states, an edge or valley is the mean of those that fold onto one k-point of the cell. Changes are from the same cell with no dopant, and an edge's own shift is against the mean potential at the cores of the host's atoms beyond the dopant's neighbours. A share on an atom is that of the weight within all the atoms' spheres. Carriers count as free where over half of their orbital (or 35%, if that gives a whole number of them) lies on the host's few states nearest the edge, or nearly all on its nearest dozen, and the edge itself holds some. Two filled orbitals that share one such state evenly count as one. The plane waves reach 330 eV, with the PAW files Si_GW and Te_GW. The undoped host's Fermi surface for that many carriers comes from fine k-meshes of its primitive cell, in the same method, at 0 K, and gives the rigid bands' values. The unfolded band's shift and slope at 4 pairs of k-points then give the values with the dopant, and those with the same carriers in a uniform background in its place. Those points lie away from the array's Bragg planes, on HSE06's surface for the nearest of 0.5, 1, 2 or 3 carriers in the cell. An ordered array also slows an orbital just by mixing in the host's states that it folds nearby, as a random alloy wouldn't. So the slope is divided by that which the same mixture of up to 14 of the nearest would have in the rigid bands. The Fermi level and the edges keep the array's repulsion between those states, except among nearly level ones, whose mean is taken. The optical mass is ne²/ε₀ωp², with ωp unscreened, so a measured plasma edge lies lower by about √ε∞. It has no enhancement by phonons. None of these functionals has the carriers' dynamical screening, which narrows a real doped crystal's gap, and only the hybrid has part of their exchange. The array folds host states near the conduction edge onto each other, and the dopant's self-consistent potential mixes them. The scattering potential is the root-mean-square matrix element between those that first become nearly level, about 0.13 eV from the edge and 1.15 Å⁻¹ apart, times the cell's volume. Where a second band is nearly level at the same wavevector, the mean includes the element with it too, which may be zero by symmetry. In the Born approximation the rate of scattering between them goes as its square. It isn't a mobility, and says nothing of scattering between other states. It's left out where the dopant mixes them strongly with further levels.", "known_error": "The masses missed our check against measured plasma energies: for 10 pairs of host and dopant, HSE06's median error was 32%, and the meta-GGAs' 19 to 34%. In HSE06, Mo in In₂O₃ got no mass, and counts as a miss. P in Ge was within 1%, Sn in In₂O₃ about 10% too light, C in GaAs 45% too heavy, and Nb in SrTiO₃ 65% too light. Two labs' masses for Al in ZnO themselves differ by a factor of 1.8. The rise of the absorption edge, or of the Fermi level over the valence edge, missed our check: for 10 donors in oxides and GaN, HSE06's was always above the measured one, by a median of 0.24 eV, or 82%, and the meta-GGAs' by 0.23 to 0.29 eV. It had the right order in 39 of the 41 pairs of one lab's samples that differ by over 0.05 eV. The gap's narrowing by carriers missed our check: for Si in β-Ga₂O₃ and Zn in GaAs, HSE06 gave only about 12% of that inferred from measurements, and the meta-GGAs about 5%. In our tests on F in ZnO and Al in Si, a cutoff of 620 eV with finer grids moved the meta-GGAs' change of gap, Fermi level and mass by at most 1%. For Al in 54 atoms of Si, a finer k-mesh moved HSE06's by 3%, 1% and under 1%. The array's shape matters. For 147 dopants in two shapes of cell, scaled to one concentration, r²SCAN's change of gap differed by a median of 0.012 eV (28% of it), and for one in ten by over 0.04 eV, or more than its own size. Between two shapes of cell, for 120 donors and acceptors in r²SCAN, the dopant's effect on the Fermi level differed by a median of 0.006 eV (2% of its depth), and for one in ten by over 0.04 eV (9%). Its effect on the mass differed by under 4% of the mass for nine in ten.", "HSE06, a screened hybrid": {"k_mesh": "2×2×2, shifted off Γ", "spin": "It was run without spin.", "outcome": "Each dopant gives 2 free electrons to the host's conduction band, or 3.1×10²¹ cm⁻³.", "undoped_gap_eV": 1.142, "gap_change_eV": -0.225, "conduction_edge": {"shift_eV": -0.396, "weight_kept_percent": 72, "on_the_dopant_percent": 14.0, "split_between": [{"shift_eV": -0.396, "weight_percent": 72}, {"shift_eV": 0.165, "weight_percent": 23}]}, "valence_edge": {"shift_eV": -0.172, "weight_kept_percent": 96, "on_the_dopant_percent": 5.6}, "free_electrons": {"with_the_dopant": {"fermi_level_above_the_conduction_edge_eV": 0.56, "fermi_level_above_the_valence_edge_eV": 1.478, "optical_mass_in_electron_masses": 0.359, "unscreened_plasma_energy_eV": 3.45}, "undoped_in_a_uniform_background": {"gap_change_eV": -0.1, "fermi_level_above_the_conduction_edge_eV": 0.551, "optical_mass_in_electron_masses": 0.35, "unscreened_plasma_energy_eV": 3.49}, "undoped_with_rigid_bands": {"fermi_level_above_the_conduction_edge_eV": 0.536, "optical_mass_in_electron_masses": 0.359, "unscreened_plasma_energy_eV": 3.45, "states_at_the_fermi_level_per_eV_cm3": 9.8e+21}}, "band_at_the_fermi_surface": {"slope_over_the_undoped_band's": 1.0, "at_each_pair_of_k_points": [1.03, 0.98, 0.99, 1.0], "with_only_the_seven_nearest_put_down_to_the_array": 0.95, "with_the_array's_own_slowing": 0.75, "weight_kept_percent": 64, "on_the_dopant_percent": 14.0, "mostly_in_its_shell": "s", "on_the_replaced_atom_when_undoped_percent": 3.1}, "scattering_potential_for_electrons_eV_ang3": 84.0, "notes": ["The mass with the dopant is rough, and may change much with the cell, since the band keeps only 64% of its weight at the sampled k-points."]}, "r²SCAN, a meta-GGA": {"k_mesh": "6×6×6, shifted off Γ", "spin": "It was started with a moment, and lost it.", "outcome": "Each dopant gives 2 free electrons to the host's conduction band, or 3.1×10²¹ cm⁻³.", "undoped_gap_eV": 0.779, "gap_change_eV": -0.13, "conduction_edge": {"shift_eV": -0.311, "weight_kept_percent": 75, "on_the_dopant_percent": 13.0, "split_between": [{"shift_eV": -0.311, "weight_percent": 75}, {"shift_eV": 0.2, "weight_percent": 19}]}, "valence_edge": {"shift_eV": -0.181, "weight_kept_percent": 95, "on_the_dopant_percent": 5.7}, "free_electrons": {"with_the_dopant": {"fermi_level_above_the_conduction_edge_eV": 0.526, "fermi_level_above_the_valence_edge_eV": 1.175, "optical_mass_in_electron_masses": 0.38, "unscreened_plasma_energy_eV": 3.35}, "undoped_in_a_uniform_background": {"gap_change_eV": -0.032, "fermi_level_above_the_conduction_edge_eV": 0.523, "optical_mass_in_electron_masses": 0.368, "unscreened_plasma_energy_eV": 3.41}, "undoped_with_rigid_bands": {"fermi_level_above_the_conduction_edge_eV": 0.52, "optical_mass_in_electron_masses": 0.37, "unscreened_plasma_energy_eV": 3.4, "states_at_the_fermi_level_per_eV_cm3": 1e+22}, "rigid_bands'_change_with_spin_orbit_coupling": {"fermi_level's_depth_eV": 0.0, "optical_mass_percent": 0}}, "band_at_the_fermi_surface": {"slope_over_the_undoped_band's": 0.97, "at_each_pair_of_k_points": [0.98, 0.96, 0.97, 0.98], "with_only_the_seven_nearest_put_down_to_the_array": 0.93, "with_the_array's_own_slowing": 0.76, "weight_kept_percent": 68, "on_the_dopant_percent": 14.0, "mostly_in_its_shell": "s", "on_the_replaced_atom_when_undoped_percent": 3.1}, "scattering_potential_for_electrons_eV_ang3": 74.0, "notes": ["The mass with the dopant is rough, and may change much with the cell, since the band keeps only 68% of its weight at the sampled k-points."]}, "TASK, a meta-GGA made for band gaps": {"k_mesh": "6×6×6, shifted off Γ", "spin": "It was started with a moment, and lost it.", "outcome": "Each dopant gives 2 free electrons to the host's conduction band, or 3.1×10²¹ cm⁻³.", "undoped_gap_eV": 1.024, "gap_change_eV": -0.208, "conduction_edge": {"shift_eV": -0.399, "weight_kept_percent": 68, "on_the_dopant_percent": 14.0, "split_between": [{"shift_eV": -0.399, "weight_percent": 68}, {"shift_eV": 0.168, "weight_percent": 27}]}, "valence_edge": {"shift_eV": -0.19, "weight_kept_percent": 96, "on_the_dopant_percent": 5.7}, "free_electrons": {"with_the_dopant": {"fermi_level_above_the_conduction_edge_eV": 0.565, "fermi_level_above_the_valence_edge_eV": 1.381, "optical_mass_in_electron_masses": 0.371, "unscreened_plasma_energy_eV": 3.39}, "undoped_in_a_uniform_background": {"gap_change_eV": -0.067, "fermi_level_above_the_conduction_edge_eV": 0.546, "optical_mass_in_electron_masses": 0.358, "unscreened_plasma_energy_eV": 3.45}, "undoped_with_rigid_bands": {"fermi_level_above_the_conduction_edge_eV": 0.536, "optical_mass_in_electron_masses": 0.362, "unscreened_plasma_energy_eV": 3.44, "states_at_the_fermi_level_per_eV_cm3": 9.9e+21}}, "band_at_the_fermi_surface": {"slope_over_the_undoped_band's": 0.97, "at_each_pair_of_k_points": [1.0, 0.95, 0.97, 0.98], "with_only_the_seven_nearest_put_down_to_the_array": 0.93, "with_the_array's_own_slowing": 0.72, "weight_kept_percent": 62, "on_the_dopant_percent": 14.0, "mostly_in_its_shell": "s", "on_the_replaced_atom_when_undoped_percent": 3.1}, "scattering_potential_for_electrons_eV_ang3": 88.0, "notes": ["The mass with the dopant is rough, and may change much with the cell, since the band keeps only 62% of its weight at the sampled k-points."]}, "LAK, a meta-GGA made for gaps and bonding": {"k_mesh": "6×6×6, shifted off Γ", "spin": "It was started with a moment, and lost it.", "outcome": "Each dopant gives 2 free electrons to the host's conduction band, or 3.1×10²¹ cm⁻³.", "undoped_gap_eV": 1.137, "gap_change_eV": -0.172, "conduction_edge": {"shift_eV": -0.342, "weight_kept_percent": 71, "on_the_dopant_percent": 14.0, "split_between": [{"shift_eV": -0.342, "weight_percent": 71}, {"shift_eV": 0.169, "weight_percent": 23}]}, "valence_edge": {"shift_eV": -0.169, "weight_kept_percent": 97, "on_the_dopant_percent": 5.5}, "free_electrons": {"with_the_dopant": {"fermi_level_above_the_conduction_edge_eV": 0.51, "fermi_level_above_the_valence_edge_eV": 1.475, "optical_mass_in_electron_masses": 0.405, "unscreened_plasma_energy_eV": 3.25}, "undoped_in_a_uniform_background": {"gap_change_eV": -0.021, "fermi_level_above_the_conduction_edge_eV": 0.508, "optical_mass_in_electron_masses": 0.388, "unscreened_plasma_energy_eV": 3.32}, "undoped_with_rigid_bands": {"fermi_level_above_the_conduction_edge_eV": 0.507, "optical_mass_in_electron_masses": 0.389, "unscreened_plasma_energy_eV": 3.31, "states_at_the_fermi_level_per_eV_cm3": 1e+22}}, "band_at_the_fermi_surface": {"slope_over_the_undoped_band's": 0.96, "at_each_pair_of_k_points": [0.98, 0.94, 0.95, 0.97], "with_only_the_seven_nearest_put_down_to_the_array": 0.9, "with_the_array's_own_slowing": 0.7, "weight_kept_percent": 61, "on_the_dopant_percent": 15.0, "mostly_in_its_shell": "s", "on_the_replaced_atom_when_undoped_percent": 3.1}, "scattering_potential_for_electrons_eV_ang3": 77.0, "notes": ["The mass with the dopant is rough, and may change much with the cell, since the band keeps only 61% of its weight at the sampled k-points."]}, "agreement": "The methods agree on the number of free carriers. At the undoped lattice the gap narrows in HSE06, r²SCAN, TASK and LAK. Against the rigid bands', the optical mass changes by no more than 8% in HSE06, r²SCAN, TASK and LAK."}, "run_times": ["PBEsol relaxation of a doped cell in VASP, 6 runs (64 atoms): 151 to 350 s each on 8 vCPUs (AMD EPYC, Intel Xeon).", "r²SCAN relaxation of a doped cell in VASP, 2 runs (64 atoms): 482 to 647 s each on 16 vCPUs (AMD EPYC).", "r²SCAN relaxation of a doped cell in VASP (64 atoms): 641 s on 32 vCPUs (AMD EPYC).", "r²SCAN relaxation of a doped cell in VASP, 2 runs (32 atoms): 143 to 189 s each on 8 vCPUs (AMD EPYC, Intel Xeon).", "r²SCAN bands of the doped cell in VASP (32 atoms): 292 s on 8 vCPUs (Intel Xeon).", "r²SCAN stress of the doped cell in VASP (32 atoms): 671 s on 8 vCPUs (AMD EPYC).", "r²SCAN stress of the undoped cell in VASP (32 atoms): 367 s on 8 vCPUs (AMD EPYC).", "r²SCAN bands of the doped cell in VASP (32 atoms): 446 s on 16 vCPUs (AMD EPYC).", "r²SCAN bands of the undoped cell in VASP (32 atoms): 547 s on 8 vCPUs (AMD EPYC).", "r²SCAN bands of the undoped cell with carriers in a uniform background in VASP (32 atoms): 568 s on 8 vCPUs (AMD EPYC).", "TASK bands of the doped cell in VASP (32 atoms): 410 s on 16 vCPUs (AMD EPYC).", "TASK bands of the undoped cell in VASP (32 atoms): 342 s on 8 vCPUs (AMD EPYC).", "TASK bands of the undoped cell with carriers in a uniform background in VASP (32 atoms): 289 s on 8 vCPUs (AMD EPYC).", "LAK bands of the doped cell in VASP (32 atoms): 509 s on 16 vCPUs (AMD EPYC).", "LAK bands of the undoped cell in VASP (32 atoms): 285 s on 8 vCPUs (Intel Xeon).", "LAK bands of the undoped cell with carriers in a uniform background in VASP (32 atoms): 294 s on 8 vCPUs (Intel Xeon).", "HSE06 bands of the doped cell in VASP (32 atoms): 568 s on 16 vCPUs (AMD EPYC).", "HSE06 bands of the undoped cell in VASP (32 atoms): 469 s on 16 vCPUs (AMD EPYC).", "HSE06 bands of the undoped cell with carriers in a uniform background in VASP (32 atoms): 510 s on 16 vCPUs (AMD EPYC)."]}